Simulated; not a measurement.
{"formula": "Hf4Ir3Cu", "space_group": "Pmm2", "property": "optical response and colour of a metal", "method": {"name": "r²SCAN", "program": "dft", "known_error": "In our tests on 21 metals, its reflectance near 633 nm missed the measured one by 4 percentage points in the median, but by 19 to 28 in copper, TiN and AuAl₂, and in an earlier test by 38 in VN."}, "notes": ["The spectrum is that of independent particles, without local fields or spin–orbit coupling. The free electrons' damping isn't calculated, but taken as 0.1 eV. The transitions between bands are smeared by 0.1 eV, and their lifetimes, which would smooth peaks and dips, are left out.", "A reflectance is a flat surface's at normal incidence, and the colour is that of its mirror reflection in daylight. They and ε are means over polarisations. The film is free-standing and has that mean ε, and the sunlight is AM1.5G. The sphere is far smaller than the wavelength, and a value for a range is a mean over photon energy.", "The lowest plasmon is taken as the first energy at which ε₁ rises through zero with an ε₂ under 2, or under 5 if that zero is sharp. The strongest peak of energy loss can lie far higher. Over 8 eV ε₁ often grazes zero, so the plasmon can be many eV wide, and another zero could have counted. Its energy hasn't been tested against measurement."], "structure": {"cell": {"a": 3.169, "b": 4.388, "c": 10.174}, "sites": [["Hf", "1a", 0, 0, 0], ["Hf", "1b", 0, 0.5, 0.2888], ["Hf", "1c", 0.5, 0, 0.4997], ["Hf", "1d", 0.5, 0.5, 0.7835], ["Ir", "1a", 0, 0, 0.7406], ["Ir", "1b", 0, 0.5, 0.5506], ["Ir", "1c", 0.5, 0, 0.2228], ["Cu", "1d", 0.5, 0.5, 0.0588]], "relaxed_in": "r²SCAN", "starting_structure": "a guess, made by putting other elements into another crystal's structure, and relaxing or resizing it with learned potentials"}, "values": {"unscreened_plasma_energy_of_free_electrons_eV": 3.31, "least_unscreened_plasma_energy_over_polarisations_eV": 2.83, "polarisation_of_plasmon_and_onset": "along b", "lowest_plasmon_eV": 16.08, "interband_onset_eV": null, "reflectance_percent": {"450 nm": 49, "550 nm": 52, "633 nm": 51, "650 nm": 51}, "permittivity_at_633_nm": {"ε1": 3.6, "ε2": 19}, "interband_ε2": {"0.5 eV": 80, "0.75 eV": 57, "1 eV": 37, "1.25 eV": 28, "1.5 eV": 22, "2 eV": 19, "3 eV": 14, "5 eV": 13}, "colour_CIELAB": {"L*": 77, "a*": -2, "b*": 3, "C*": 3}, "sunlight_absorbed_by_an_opaque_piece_percent": 44, "daylight_through_a_10_nm_film_percent": 24, "width_of_hyperbolic_range_eV": 0.0, "absorption_of_a_small_sphere_in_water_um2_per_um3": {"400 to 700 nm": 14, "700 to 1350 nm": 5.6}, "mean_interband_ε2_from_800_to_2500_nm": 41}, "ground_state": {"method": "r²SCAN", "program": "dft", "energy_above_hull_meV_per_atom": 33, "magnetic_order": "none"}, "notes_on_the_results": {"notes": ["The free electrons' plasma energy is 3.31 eV (3.4 along a, 3.7 along b and 2.8 along c). The plasmon is given for light polarised along b, where the crystal conducts best. That polarisation's ε₁ first rises through zero at 1.71 eV, but with an ε₂ of 14 that is too damped to count as a plasmon. The lowest zero that is sharp, or has little loss, is the plasmon at 16.08 eV.", "For light polarised along b, the ε₂ of the transitions between bands is already over 1 at 0.3 eV, the lowest energy that is looked at, so no onset is given. A clear window, in which it stays under 1 just above the plasmon, is looked for only where the plasmon lies under 5 eV.", "At 633 nm, by axis, ε is −6.8 + 24i along a, 4.7 + 13i along b and 13 + 19i along c. Depending on the polarisation, it reflects 62% along a, 42% along b and 47% along c, a contrast of 20 points.", "The absorption of a small sphere of it in water has no strong, clear peak between 0.5 and 5 eV, but rises to 37 μm² per μm³ by 5 eV. The sphere's plasmon needs ε₁ near −3.5 and a small ε₂.", "From 0.89 eV to 3.13 eV, ε₁ is negative for one polarisation and positive for another, and that is the widest of several such stretches. But to count as hyperbolic it has to be larger in size than ε₂ in both, and no such range is 0.05 eV wide. Within that stretch it comes nearest at 2.40 eV, where ε is −5.4 + 15i along a, 6.6 + 17i along b and 6.0 + 22i along c."]}, "run_times": {"this_property": ["r²SCAN single point with independent-particle optics (8 atoms, 420 k-points, 210-point k-mesh for the optics, 165 bands, k·p interpolation between the k-points): 2.5 min on 4 vCPUs (AMD EPYC)."]}}